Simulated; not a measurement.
{"formula": "CsTl2ScI6", "space_group": "R3", "property": "electric field gradients and quadrupole couplings", "method": {"name": "r²SCAN+rVV10", "program": "dft", "known_error": "In our tests on 74 crystals, 83 quadrupole couplings of various elements lay typically 10% from the measured ones, and within 25% four times in five, though small ones can be far off."}, "notes": ["The gradients are for atoms at rest. Vzz is the tensor's principal value of largest size. A coupling is the size of eQVzz/h, for the isotope's tabulated quadrupole moment Q (Stone, IAEA, INDC(NDS)-0833, 2021). A site's number counts its element's sites in the structure's order.", "Spin–orbit coupling is left out, which can move the gradients at and beside Tl and I. In our tests it moved some heavy elements' by next to nothing, and Bi's in Bi₂Se₃ by over half.", "We haven't compared a gradient at Tl1 and Tl2 with measurement, so the known error doesn't cover it.", "The remaining notes are on the crystal's structure and ground state.", "The gap of a halide in r²SCAN+rVV10 is typically 25 to 35% too narrow, by our tests.", "With spin–orbit coupling a gap in r²SCAN+rVV10 is usually too narrow, so it needn't be nearer the real one than the gap without."], "caution": "Some of these results are doubtful; see the notes after them.", "values": {"sites": {"Cs": {"Vzz_1e21_V_per_m2": 2.81, "asymmetry": 0.0, "isotope": "133Cs", "quadrupole_coupling_size_MHz": 0.233, "highest_NQR_line_MHz": 0.05}, "Tl1": {"Vzz_1e21_V_per_m2": 3.99, "asymmetry": 0.0}, "Tl2": {"Vzz_1e21_V_per_m2": 0.45, "asymmetry": 0.0}, "Sc": {"Vzz_1e21_V_per_m2": -0.24, "asymmetry": 0.0, "isotope": "45Sc", "quadrupole_coupling_size_MHz": 1.28, "highest_NQR_line_MHz": 0.274}, "I1": {"Vzz_1e21_V_per_m2": 19.1, "asymmetry": 0.59, "Vzz_axis": "towards a neighbouring Sc", "isotope": "127I", "quadrupole_coupling_size_MHz": 318, "highest_NQR_line_MHz": 89.8}, "I2": {"Vzz_1e21_V_per_m2": -15.2, "asymmetry": 0.89, "Vzz_axis": "at 89° to its shortest bond (to Sc)", "isotope": "127I", "quadrupole_coupling_size_MHz": 253, "highest_NQR_line_MHz": 68.2}}}, "structure": {"cell": {"a": 8.541, "c": 22.023}, "sites": [["Cs", "3a", 0, 0, 0], ["Tl", "3a", 0, 0, 0.1877], ["Tl", "3a", 0, 0, 0.7132], ["Sc", "3a", 0, 0, 0.5158], ["I", "9b", 0.0598, 0.385, 0.1076], ["I", "9b", 0.08, 0.7016, 0.2624]], "relaxed_in": "r²SCAN+rVV10", "starting_structure": "a calculated one from the Alexandria database"}, "ground_state": {"method": "r²SCAN+rVV10", "program": "dft", "energy_above_hull_meV_per_atom": 80, "magnetic_order": "none"}, "notes_on_the_results": {"notes": ["By Löwdin's projections, I1's p orbital along the axis of Vzz holds 1.70 electrons, and the two across it 1.82 each on average; I2's p orbital along the axis of Vzz holds 1.85 electrons, and the two across it 1.73 each on average. These counts move charge from anions to cations, so they compare only between sites with like neighbours, and to about 0.03 electron. In our tests an imbalance of under 0.2 electron followed the gradient poorly.", "Where the asymmetry is near 1, Vzz's sign and axis say little."]}, "run_times": {"this_property": ["r²SCAN+rVV10 single point with electric field gradients (10 atoms, 98 k-points): 76 s on 4 vCPUs (Intel Xeon).", "r²SCAN+rVV10 single point (10 atoms, 98 k-points): 1.7 min on 4 vCPUs (Intel Xeon).", "Together these used 12 vCPU-minutes."]}}